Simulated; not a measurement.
{"formula": "C8H12N6O3", "space_group": "P-1", "property": "relaxed structure and formation energy", "method": {"name": "r²SCAN+rVV10", "program": "dft", "known_error": "On molecular and organic crystals with hydrogen in our tests, none with a Hubbard U, it put 14 formation energies 0.1 eV per atom below their measured enthalpies, and made volumes 5% too small, on average. Its competing phases and elements may have used any of our builds. Put on one zero, their energies agreed within 0.13 meV per atom in nine of ten, but about one magnetic run in fifty ended in another state."}, "notes": ["The hull is built from a list of measured and predicted phases of these elements, in the same method. Most of those were relaxed by a learned potential and then loosely by DFT, which in a few left the potential's cell as it was.", "The formation energy leaves out zero-point energy, which matters with so much hydrogen, and in our tests those of compounds rich in N–H bonds lay 0.06 to 0.19 eV per atom below their measured enthalpies.", "The cohesive energy is relative to free atoms, and not to free molecules.", "An organic compound can lie far above the hull and still keep, since its bonds change only over high barriers.", "The groups are judged by their atoms' distances, and leave out bonds to metals.", "A label such as C1 counts that element's sites, in the structure's order.", "The formation energy is relative to graphite, H₂ molecules, O₂ molecules and N₂ molecules.", "Our list of phases has no other structure of this formula, so none was compared.", "In a crystal of molecules, the gap in r²SCAN+rVV10 was typically 35 to 45% narrower than by G₀W₀ in our tests."], "values": {"formation_energy_eV_per_atom": -0.321, "energy_above_hull_meV_per_atom": 154, "cohesive_energy_eV_per_atom": 4.7, "band_gap_eV": 3.47, "gap_is_direct": false, "least_direct_gap_eV": 3.53, "density_g_per_cm3": 1.59, "volume_Å3_per_atom": 8.67, "magnetic_order": "none", "covalent_groups_of_non_metals_per_formula_unit": {"C8H10N6O2": 1, "H2O": 1}, "dimensions_of_bonding": 0, "is_polar": false, "nearest_neighbours_Å": {"H–O": 0.98, "H–N": 1.01, "C–H": 1.08, "C–O": 1.27, "C–N": 1.3}, "neighbours": {"C1": "1 O at 1.27 Å, 1 N at 1.33 Å and 1 C at 1.44 Å", "C2": "1 H at 1.09 Å, 1 O at 1.45 Å and 2 C at 1.51 and 1.55 Å", "C3": "1 H at 1.09 Å, 2 N at 1.44 and 1.46 Å and 1 C at 1.55 Å", "C4": "1 N at 1.39 Å and 2 C at 1.39 and 1.44 Å", "C5": "2 H at 1.09 Å (108° apart), 1 N at 1.46 Å and 1 C at 1.51 Å (N–C–C 112°)", "C6": "2 N at 1.30 and 1.32 Å and 1 O at 1.36 Å", "C7": "2 N at 1.36 Å and 1 C at 1.39 Å", "C8": "1 H at 1.08 Å and 2 N at 1.30 and 1.38 Å (N–C–N 112°)", "H1, H2, H3, H5 and H9": "1 C at 1.08 to 1.09 Å", "H4 and H12": "1 N at 1.02 to 1.03 Å, facing 1 N at 1.85 to 2.00 Å (N–H···N 155 to 169°)", "H6 and H11": "1 N at 1.02 Å, facing 1 O at 1.86 to 1.91 Å (N–H···O 166 to 173°)", "H7": "1 O at 0.98 Å, facing 1 O at 1.82 Å (O–H···O 168°)", "H8": "1 N at 1.01 Å, facing 1 O at 2.37 Å (N–H···O 120°)", "H10": "1 O at 0.99 Å, facing 1 O at 1.73 Å (O–H···O 172°)", "O1": "1 C at 1.27 Å", "O2": "2 C at 1.36 and 1.45 Å (107° apart)", "O3": "2 H at 0.98 and 0.99 Å (107° apart)", "N1 and N5": "2 H at 1.02 to 1.03 Å (120 to 123° apart) and 1 C at 1.32 to 1.33 Å", "N2 and N3": "2 C at 1.30 to 1.44 Å (106 to 108° apart)", "N4": "3 C (1 at 1.36, 1 at 1.38 and 1 at 1.46 Å)", "N6": "1 H at 1.01 Å and 2 C at 1.36 and 1.46 Å (C–N–C 117°)"}, "lowest_mixture_of_other_formulas": [{"formula": "NH4CH2O2N", "space_group": "Ibam", "share_of_atoms": 0.569, "formation_energy_eV_per_atom": -0.731, "structure_is_from": "the Materials Project"}, {"formula": "C3H6N6", "space_group": "P2_1/c", "share_of_atoms": 0.259, "formation_energy_eV_per_atom": -0.23}, {"formula": "C", "share_of_atoms": 0.172}], "energy_above_that_mixture_meV_per_atom": 154}, "structure": {"cell": {"a": 4.592, "b": 9.865, "c": 12.026, "alpha": 71.04, "beta": 82.65, "gamma": 77.85}, "sites": [["C", "2i", 0.0228, 0.2996, 0.4028], ["C", "2i", 0.0942, 0.721, 0.9305], ["C", "2i", 0.1557, 0.8746, 0.8555], ["C", "2i", 0.2399, 0.2076, 0.349], ["C", "2i", 0.2339, 0.5964, 0.8823], ["C", "2i", 0.3174, 0.8216, 0.0327], ["C", "2i", 0.4457, 0.2547, 0.2557], ["C", "2i", 0.4647, 0.9845, 0.6708], ["H", "2i", 0.0487, 0.0516, 0.1787], ["H", "2i", 0.1455, 0.2766, 0.0521], ["H", "2i", 0.0852, 0.5878, 0.8218], ["H", "2i", 0.1494, 0.8729, 0.4805], ["H", "2i", 0.2603, 0.4954, 0.9555], ["H", "2i", 0.2872, 0.7007, 0.4603], ["H", "2i", 0.3052, 0.5318, 0.3647], ["H", "2i", 0.3514, 0.4729, 0.1976], ["H", "2i", 0.3508, 0.0952, 0.6602], ["H", "2i", 0.3515, 0.465, 0.6368], ["H", "2i", 0.4444, 0.7363, 0.2023], ["H", "2i", 0.4563, 0.0912, 0.8843], ["O", "2i", 0.007, 0.4367, 0.3641], ["O", "2i", 0.2174, 0.6981, 0.0416], ["O", "2i", 0.4492, 0.5969, 0.3503], ["N", "2i", 0.1552, 0.763, 0.5072], ["N", "2i", 0.2883, 0.9253, 0.9332], ["N", "2i", 0.3007, 0.0567, 0.3916], ["N", "2i", 0.3644, 0.8678, 0.7538], ["N", "2i", 0.4389, 0.8222, 0.1265], ["N", "2i", 0.4713, 0.386, 0.1754]], "relaxed_in": "r²SCAN+rVV10", "before_relaxation": {"source": "a measured one from the Crystallography Open Database", "space_group": "P-1", "cell": {"a": 4.663, "b": 9.998, "c": 12.297, "alpha": 70.93, "beta": 81.34, "gamma": 77.81}, "sites": [["C", "2i", 0.0215, 0.2991, 0.4005], ["C", "2i", 0.104, 0.7213, 0.9327], ["C", "2i", 0.1656, 0.8729, 0.8591], ["C", "2i", 0.2388, 0.2076, 0.3464], ["C", "2i", 0.2424, 0.5993, 0.8837], ["C", "2i", 0.3228, 0.8209, 0.0313], ["C", "2i", 0.4363, 0.2539, 0.2523], ["C", "2i", 0.4676, 0.981, 0.6729], ["H", "2i", 0.0228, 0.0617, 0.1657], ["H", "2i", 0.1136, 0.2761, 0.0526], ["H", "2i", 0.1188, 0.5972, 0.8257], ["H", "2i", 0.143, 0.861, 0.4859], ["H", "2i", 0.2514, 0.5067, 0.9464], ["H", "2i", 0.271, 0.7075, 0.4702], ["H", "2i", 0.309, 0.539, 0.3602], ["H", "2i", 0.361, 0.4558, 0.1878], ["H", "2i", 0.3749, 0.0781, 0.662], ["H", "2i", 0.385, 0.46, 0.6417], ["H", "2i", 0.441, 0.748, 0.1845], ["H", "2i", 0.476, 0.102, 0.8864], ["O", "2i", 0.0015, 0.4336, 0.3609], ["O", "2i", 0.2259, 0.6983, 0.0408], ["O", "2i", 0.4427, 0.5987, 0.3481], ["N", "2i", 0.1488, 0.7642, 0.5083], ["N", "2i", 0.2966, 0.9237, 0.9345], ["N", "2i", 0.3021, 0.0582, 0.3908], ["N", "2i", 0.3729, 0.8664, 0.7579], ["N", "2i", 0.4402, 0.8216, 0.1229], ["N", "2i", 0.46, 0.3833, 0.1705]]}}, "measured": ["Measured at 100 K: a = 4.663 Å, b = 9.998 Å, c = 12.297 Å, α = 70.93°, β = 81.34° and γ = 77.81° (Journal of the American Chemical Society, 2010; COD 4103568). The relaxed volume is 4.7% smaller. In the measured cell, the relaxed fractional coordinates put every atom but H within 0.10 Å of its measured place, and every H within 0.24 Å. A measured place of H is often rough, above all where it was found with X-rays, which hardly see H and put it too near the atom that it is bonded to."], "notes_on_the_results": {"notes": ["DFT reaches this structure both by itself and after a learned potential has taken the relaxation's first steps. No distortion of lower symmetry was looked for, except any that an order of spins or orbitals brings, so the crystal may be unstable against one.", "The strongest bonds, judged by their lengths, form separate C₈H₁₀O₂N₆ and H₂O groups, and the shortest contact between those is H–O at 1.73 Å. Between atoms other than H it is O–O at 2.71 Å.", "No moments survive from a start with parallel spins.", "The band gap is indirect, from the zone-boundary point k = (0.5, 0.5, 0) to the zone-boundary point k = (0, 0, 0.5). The least direct gap lies at the zone-boundary point k = (0, 0, 0.5). Here k is in the reciprocal axes of the conventional cell."]}, "run_times": {"relaxation_and_ground_state": ["The learned potential PET-MAD, first guess at the structure, which DFT may not use (58 atoms): 34 s on 4 vCPUs (AMD EPYC).", "r²SCAN+rVV10 single point, 2 runs (58 atoms, 24 k-points, spin-polarised): 11 to 13 s each on 16 vCPUs (AMD EPYC).", "r²SCAN+rVV10 relaxation, 4 runs (58 atoms): from 13 s (16 k-points, 5 steps) to 27 s (24 k-points, 14 steps) on 16 vCPUs (AMD EPYC), summing to 84 s.", "r²SCAN+rVV10 single point with band energies, 3 runs (58 atoms, 24 k-points): from 13 s (bands at 15 k-points) to 24 s (bands at 107 k-points) on 16 vCPUs (AMD EPYC), summing to 56 s.", "Together these used 46 vCPU-minutes."]}}